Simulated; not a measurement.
{"formula": "MnPaPu2O8", "space_group": "Cmm2", "property": "magnetic ground state among collinear orders", "method": {"name": "r²SCAN+U (U = 1.7 eV on Mn and 1 eV on Pu)", "program": "dft", "known_error": "On oxides and halides with a U in our tests, it told rightly whether a magnet has a net moment or is an antiferromagnet in 158 of 184, missed measured ordered moments by 0.3 μB on average, and gave an order to 10 of 11 that really have none."}, "notes": ["The moments are spins alone, and a site's is that within a sphere whose radius is about 0.4 of its atom's shortest bond.", "A label such as Pu1 counts that element's sites, in the structure's order.", "The values with spin–orbit coupling rest on a further run, with no atom moved and the spins started along c. All the others leave it out. A small change in an actinide's spin doesn't show that the coupling matters little.", "Few compounds of Pa have been made, so a missing competing phase is likelier than usual.", "The moments on plutonium are the spins alone, without the orbital moment, which opposes the spin and is usually as large or larger. The real moments on plutonium, and their order, may be quite different, or they may vanish.", "In our tests on oxides, the gap in r²SCAN with a U missed measured ones by 0.5 eV on average, and was about as often too wide as too narrow.", "With a U, an order of the d orbitals can distort a crystal far more than it really does."], "caution": "Some of these results are doubtful; see the notes after them.", "values": {"magnetic_order": "ferromagnetic", "kind_of_order_is_decided_in_this_method": true, "net_moment_μB_per_formula_unit": 12.0, "magnetisation_T": 0.8, "site_moments_μB": {"Mn": 4.25, "Pu1": 2.93, "Pu2": 3.57, "O3": -0.06, "O4": -0.04}, "with_spin_orbit": {"sizes_of_spin_moments_μB": {"Mn": 4.25, "Pu": {"from": 2.74, "to": 3.39}}, "net_spin_moment_μB_per_formula_unit": 11.68}, "without_it_on_the_same_k_points": {"sizes_of_spin_moments_μB": {"Mn": 4.25, "Pu": {"from": 2.93, "to": 3.57}}, "net_spin_moment_μB_per_formula_unit": 12.0}, "list_of_orders": [{"order": "parallel spins", "energy_meV_per_magnetic_atom": 0}, {"order": "spins opposed in none of the Pu1–Pu2 pairs at 3.37 Å, none at 3.57 Å, 1/4 of the Mn–Pu2 pairs at 3.92 Å, 1/4 of the Mn–Pu1 pairs at 3.93 Å and half of the Mn–Mn pairs at 5.02 Å", "energy_meV_per_magnetic_atom": 7.0}, {"order": "spins opposed in none of the Pu1–Pu2 pairs at 3.37 Å, all at 3.57 Å, none of the Mn–Pu2 pairs at 3.92 Å, none of the Mn–Pu1 pairs at 3.93 Å and none of the Mn–Mn pairs at 5.02 Å", "energy_meV_per_magnetic_atom": 8.1}, {"order": "spins opposed in all of the Pu1–Pu2 pairs at 3.37 Å, none at 3.57 Å, all of the Mn–Pu2 pairs at 3.92 Å, none of the Mn–Pu1 pairs at 3.93 Å and none of the Mn–Mn pairs at 5.02 Å", "energy_meV_per_magnetic_atom": 22}, {"order": "Mn opposed to Pu (spins opposed in none of the Pu1–Pu2 pairs at 3.37 Å, none at 3.57 Å, all of the Mn–Pu2 pairs at 3.92 Å, all of the Mn–Pu1 pairs at 3.93 Å and none of the Mn–Mn pairs at 5.02 Å)", "energy_meV_per_magnetic_atom": 30}]}, "structure": {"cell": {"a": 7.098, "b": 7.1, "c": 6.939}, "sites": [["Mn", "2a", 0, 0, 0], ["Pa", "2a", 0, 0, 0.4981], ["Pu", "2b", 0, 0.5, 0.2445], ["Pu", "2b", 0, 0.5, 0.7593], ["O", "4d", 0.1887, 0, 0.7411], ["O", "4d", 0.1942, 0, 0.2558], ["O", "4e", 0, 0.309, 0.0114], ["O", "4e", 0, 0.3117, 0.4937]], "relaxed_in": "r²SCAN+U (U = 1.7 eV on Mn and 1 eV on Pu)", "starting_structure": "a calculated one from the Alexandria database"}, "ground_state": {"method": "r²SCAN+U", "program": "dft", "energy_above_hull_meV_per_atom": 184}, "notes_on_the_results": {"notes": ["By their coarse meshes of k-points, the list's energies can be several meV off.", "The crystal's relaxation began in space group Cmmm with 12 atoms in the primitive cell, and didn't keep that symmetry.", "This is the lowest state found from 21 collinear starts. The list's distances and energies, per Mn or Pu atom, are from rougher runs with fewer k-points, on the structure relaxed from parallel spins. With the two compared states relaxed and with the full k-points, the best other state of short period (spins opposed in none of the Pu1–Pu2 pairs at 3.37 Å, all at 3.57 Å, none of Mn–Pu2 at 3.92 Å, none of Mn–Pu1 at 3.93 Å and none of Mn–Mn at 5.02 Å) lies 7.9 meV per Mn or Pu atom higher. An order that turns over less often, as with two layers up and two down, or unevenly, as with one spin in four, lies closer to parallel spins, at +6.3 meV per Mn or Pu atom with the full k-points, but isn't counted as the best other state. The list leaves out further states, from +13.8 up.", "The electrons with a U may settle in several states, and this is the lowest that a search found in this cell. The orbitals with a U have less symmetry than the starting structure, and the atoms were free to follow. A run that starts from free atoms' orbitals, with high parallel spins, ends instead in a metal. That lies 12 meV per atom above the lowest state that a search of the orbitals finds, with both on a starting guess that a learned potential had relaxed and DFT hadn't."]}}